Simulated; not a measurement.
{"material": "amorphous Zr₆₇Nb₁₈P₁₅", "family": "amorphous metals", "design": {"base": "Zr", "second": "P", "second_percent": 15, "third": "Nb", "third_percent": 18, "fourth": null, "fourth_percent": 0}, "nominal_atomic_percent": {"Nb": 18.0, "P": 15.0, "Zr": 67.0}, "method": "One cell of this glass, which learned potentials quenched from the melt and DFT then relaxed. One cell's values scatter about the glass's. So fast a quench leaves more disorder than a real glass has, and the composition may really crystallise or unmix. VASP then calculated the cells in r²SCAN at one k-point, without spin. A cell counts as relaxed if no force is over 0.15 eV/Å. For the moduli, our DFT code relaxed the atoms of this cell further, to a tolerance of 0.01 eV/Å, in r²SCAN at one k-point, at VASP's volume and with spin treated as in VASP. No atom moved by more than 0.12 Å. Our DFT code then relaxed the atoms again under each of six strains, at ±1%. A cell gives no moduli if an atom then moves by over 0.15 Å. One k-point is coarse for a metal, so a finer mesh could move the moduli either way. The moduli are Voigt's averages, an upper bound. Neighbours are counted within the mean of their solid-angle shells (but within 0.4 Å of the sum of their covalent radii for a pair of B or P with B, Si, P or Ge), and their means are over the atoms. The mean bond length averages each kind of bond's median. The formation energy is from the elements' crystals and molecules, whose runs had their own cutoff and k-meshes, with no correction.", "check_against_measurements": {"summary": "Against measurements on amorphous metals, this method's mean error, and its root-mean-square error in a change, were: density 3% high and 9% (31 cases); Young's modulus 9% low and 17% (58 cases, and 2 with no value). Over amorphous materials of all sorts, they were 1% high and 2% for 50 bond lengths, and 1% high and 13% for 53 coordination numbers. No formation energy or thermal conductivity was compared. Magnetisations were compared almost only for alloys rich in Fe, Co and Ni. The spins start parallel, so a dilute alloy can keep a moment here and really be no ferromagnet, as Co₄₅Y₅₅ did, with 0.12 T. Moduli for which DFT relaxed the atoms under strain, as here, weren't compared with measurements. In those that were, a learned potential proposed how the atoms shift, which relaxes them less fully, and so gives stiffer values. So this record's method is probably further below measured moduli, on average, than that comparison shows.", "properties": {"density": {"bar": "missed, with an error in a change of 9%, against a bar of 5.5% and 80% for predicting no change", "least_change_taken_as_resolved": "10%"}, "Young's modulus": {"bar": "unchecked", "least_change_taken_as_resolved": "22%"}}}, "atoms_in_the_cell": {"Nb": 19, "P": 15, "Zr": 69}, "density_g_per_cm3": 6.639, "youngs_modulus_gpa": 85.239, "mean_coordination": 12.291, "mean_bond_length_angstrom": 3.104, "formation_energy_ev_per_atom": -0.351, "bulk_modulus_gpa": 112.985, "shear_modulus_gpa": 31.013, "failures": [], "structure_from_the_learned_potential": {"cubic_cell_side_angstrom": 12.872, "positions_angstrom": {"Nb": [[12.803, 5.734, 1.593], [8.475, 1.861, 10.796], [11.592, 6.593, 12.192], [8.483, 9.426, 9.293], [9.213, 2.919, 5.982], [11.778, 6.302, 4.033], [0.689, 1.56, 11.594], [3.264, 6.807, 11.107], [0.049, 1.434, 4.204], [9.199, 1.854, 1.103], [8.324, 8.353, 6.763], [6.686, 10.584, 6.411], [11.912, 0.873, 1.569], [5.326, 11.204, 1.52], [10.017, 7.213, 9.833], [11.919, 5.416, 9.361], [5.919, 1.44, 2.267], [9.099, 10.455, 4.455], [6.853, 3.097, 0.195]], "P": [[1.491, 2.399, 6.041], [9.215, 10.748, 7.162], [6.857, 3.803, 10.4], [3.114, 10.711, 0.063], [5.885, 0.241, 6.949], [12.869, 12.028, 10.576], [0.577, 9.766, 5.723], [9.167, 1.517, 8.341], [1.738, 5.783, 9.178], [9.742, 4.975, 4.539], [6.057, 5.318, 4.084], [2.827, 6.822, 5.537], [2.672, 2.093, 9.959], [5.402, 5.338, 7.645], [1.446, 0.074, 2.619]], "Zr": [[11.125, 8.704, 4.93], [3.33, 9.475, 5.877], [0.477, 7.805, 10.037], [7.935, 3.624, 3.097], [11.491, 1.538, 6.879], [4.153, 7.032, 3.36], [1.071, 4.679, 11.492], [3.536, 7.26, 8.178], [3.96, 4.392, 5.853], [0.91, 0.524, 8.439], [1.459, 4.76, 4.051], [12.503, 11.101, 3.328], [5.935, 9.496, 3.794], [11.408, 2.441, 9.79], [3.576, 0.379, 0.903], [0.604, 11.633, 0.335], [1.742, 12.284, 5.569], [7.557, 5.045, 6.172], [1.303, 2.723, 1.486], [7.248, 0.104, 0.046], [5.335, 1.525, 10.581], [11.494, 9.771, 11.313], [6.077, 2.235, 5.033], [2.707, 5.736, 1.091], [9.252, 4.161, 8.779], [1.235, 8.408, 0.274], [7.641, 9.491, 1.472], [4.753, 12.215, 4.712], [9.043, 7.875, 12.481], [5.657, 7.385, 5.999], [4.071, 4.296, 9.51], [6.752, 6.361, 1.554], [5.432, 5.34, 12.096], [8.339, 7.228, 4.006], [8.389, 0.169, 6.215], [2.804, 10.555, 2.74], [1.136, 3.5, 8.358], [9.807, 5.619, 1.666], [3.108, 1.783, 3.966], [11.537, 11.657, 6.133], [10.104, 0.688, 3.865], [11.375, 3.409, 12.684], [1.181, 8.041, 3.602], [8.839, 4.998, 11.684], [4.399, 8.464, 0.679], [6.657, 2.7, 7.996], [10.255, 6.371, 6.854], [7.37, 12.32, 9.05], [5.692, 9.268, 8.708], [4.621, 3.882, 2.404], [4.001, 11.604, 8.17], [10.766, 0.229, 11.933], [8.604, 10.835, 11.607], [11.263, 8.505, 1.781], [0.926, 10.437, 8.395], [11.982, 4.107, 6.033], [5.394, 11.135, 11.381], [0.564, 6.987, 6.792], [10.612, 12.166, 8.999], [7.116, 6.376, 9.165], [11.209, 9.085, 8.006], [2.673, 12.495, 10.852], [7.507, 12.253, 3.252], [3.064, 9.438, 10.568], [3.496, 2.992, 12.388], [6.256, 8.229, 11.401], [10.078, 11.402, 1.439], [11.318, 3.406, 3.011], [3.696, 1.646, 7.398]]}}, "structure_relaxed_by_dft": {"cubic_cell_side_angstrom": 12.871, "positions_angstrom": {"Nb": [[12.797, 5.807, 1.683], [8.489, 1.9, 10.812], [11.598, 6.716, 12.183], [8.598, 9.345, 9.293], [9.093, 2.932, 5.989], [11.806, 6.278, 4.116], [0.621, 1.653, 11.488], [3.276, 6.793, 11.142], [0.077, 1.397, 4.204], [9.224, 2.023, 1.039], [8.33, 8.279, 6.76], [6.684, 10.472, 6.387], [11.893, 0.815, 1.673], [5.346, 11.275, 1.54], [10.071, 7.211, 9.885], [11.97, 5.451, 9.201], [6.022, 1.382, 2.25], [9.164, 10.455, 4.428], [6.814, 3.049, 0.175]], "P": [[1.569, 2.376, 5.982], [9.272, 10.676, 7.121], [6.815, 3.823, 10.394], [3.1, 10.746, 0.086], [5.896, 0.154, 6.987], [12.803, 12.114, 10.538], [0.534, 9.715, 5.829], [9.108, 1.533, 8.35], [1.785, 5.809, 9.138], [9.729, 4.988, 4.54], [5.998, 5.302, 4.087], [2.868, 6.808, 5.546], [2.715, 2.063, 9.895], [5.398, 5.348, 7.65], [1.436, 0.031, 2.582]], "Zr": [[11.096, 8.68, 4.94], [3.345, 9.477, 5.944], [0.536, 7.828, 10.015], [7.899, 3.707, 3.018], [11.314, 1.477, 6.732], [4.096, 7.014, 3.31], [0.966, 4.785, 11.442], [3.596, 7.328, 8.231], [3.982, 4.311, 5.869], [0.848, 0.584, 8.366], [1.434, 4.708, 4.072], [12.519, 11.043, 3.332], [5.833, 9.449, 3.737], [11.429, 2.547, 9.635], [3.644, 0.448, 0.848], [0.556, 11.673, 0.288], [1.732, 12.236, 5.514], [7.536, 5.026, 6.157], [1.193, 2.666, 1.453], [7.457, 0.051, 0.123], [5.291, 1.529, 10.668], [11.512, 9.824, 11.254], [6.142, 2.15, 5.001], [2.587, 5.722, 1.083], [9.206, 4.171, 8.826], [1.252, 8.49, 0.308], [7.644, 9.492, 1.4], [4.755, 12.142, 4.738], [9.115, 7.882, 12.486], [5.648, 7.386, 5.988], [4.104, 4.293, 9.548], [6.775, 6.464, 1.536], [5.385, 5.321, 12.202], [8.317, 7.243, 4.025], [8.403, 0.09, 6.282], [2.819, 10.549, 2.738], [1.234, 3.515, 8.299], [9.849, 5.628, 1.683], [3.189, 1.704, 3.914], [11.548, 11.643, 6.119], [9.985, 0.721, 3.814], [11.384, 3.429, 12.629], [1.195, 8.06, 3.628], [8.748, 4.999, 11.778], [4.424, 8.497, 0.662], [6.618, 2.687, 8.004], [10.254, 6.39, 6.916], [7.328, 12.297, 9.117], [5.814, 9.379, 8.75], [4.576, 3.855, 2.374], [4.018, 11.541, 8.307], [10.722, 0.3, 11.946], [8.592, 10.848, 11.505], [11.337, 8.493, 1.865], [0.923, 10.503, 8.483], [11.946, 4.078, 6.181], [5.375, 11.133, 11.455], [0.571, 6.932, 6.749], [10.569, 12.215, 8.96], [7.128, 6.365, 9.174], [11.308, 9.091, 8.011], [2.607, 12.516, 10.864], [7.488, 12.128, 3.338], [3.157, 9.426, 10.601], [3.303, 3.075, 12.366], [6.284, 8.219, 11.408], [10.134, 11.332, 1.324], [11.337, 3.404, 3.045], [3.708, 1.57, 7.378]]}}, "run_times": ["tight r²SCAN relaxation in our DFT code, 6 runs (97 to 103 atoms): 35 to 94 s each on 16 vCPUs (AMD EPYC, Intel Xeon).", "r²SCAN relaxations in our DFT code at a strain of each sign, 27 runs (97 to 103 atoms): 53 to 207 s each on 16 vCPUs (AMD EPYC, Intel Xeon)."]}